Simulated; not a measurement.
{"formula": "Tl2O", "space_group": "R-3m", "property": "Seebeck coefficient against doping and temperature", "of": {"carriers": "electrons"}, "method": {"name": "Boltzmann equation at a constant relaxation time, on r²SCAN's bands with spin–orbit coupling and without rVV10", "program": "The DFT code and BoltzTraP2 26.3.1", "known_error": "In our tests on 18 doped crystals with gaps under 1 eV in r²SCAN, it missed 76 measured coefficients by 24 μV/K in the median, and nine in ten by under 100."}, "notes": ["BoltzTraP2 interpolated the bands from 718 k-points that symmetry leaves distinct, and misses further points near the edges by about 3 meV.", "Each mass is that of one parabolic band with as many electrons and the same conductivity or Seebeck coefficient. Those are of the electrons alone, and count the undoped crystal's own among them.", "The values without an axis are for grains of all orientations side by side.", "While one sign of carrier conducts, the coefficient depends on how the relaxation time changes with energy, and not on its length. The second set of values has scattering in proportion to the density of states, which in doped crystals missed measurements by more, nearly always falling short, and sometimes had the wrong sign.", "The highest power factor is sought among the dopings of 10¹⁷ to 10²¹ per cm³ that give the coefficient the carriers' own sign, and leave the Fermi level within 0.5 eV of the gap.", "Doping only moves the Fermi level in the static crystal's bands, which is crude at 10²¹ per cm³. Phonon drag and polarons are left out, and whether the crystal can be so doped or so heated isn't calculated.", "The remaining notes are on the crystal's structure and ground state.", "With spin–orbit coupling a gap in r²SCAN+rVV10 is usually too narrow, so it needn't be nearer the real one than the gap without."], "caution": "Some of these results are doubtful; see the notes after them.", "values": {"net_doping_per_cm3": [1e+18, 1e+19, 1e+20, 1e+21], "seebeck_coefficient_microvolt_per_K": {"300 K": [-451, -256, -94, -29], "600 K": [-527, -349, -169, -58], "900 K": [-226, -366, -223, -84]}, "seebeck_coefficient_with_scattering_by_density_of_states_microvolt_per_K": {"300 K": [-406, -213, -51, -25], "600 K": [-482, -289, -106, -44], "900 K": [-394, -332, -156, -59]}, "seebeck_coefficient_by_axis_microvolt_per_K": {"a": {"300 K": [-454, -259, -97, -28], "600 K": [-537, -353, -173, -57], "900 K": [-316, -384, -226, -84]}, "c": {"300 K": [-441, -246, -79, -33], "600 K": [-488, -330, -151, -63], "900 K": [42, -291, -208, -88]}}, "conductivity_over_relaxation_time_1e18_per_ohm_m_s": {"300 K": [0.16, 1.6, 14, 90], "600 K": [0.15, 1.4, 13, 90], "900 K": [0.58, 1.4, 12, 89]}, "conductivity_over_relaxation_time_by_axis_1e18_per_ohm_m_s": {"a": {"300 K": [0.19, 1.9, 17, 110], "600 K": [0.17, 1.7, 16, 110], "900 K": [0.66, 1.7, 14, 110]}, "c": {"300 K": [0.11, 1.0, 8.4, 41], "600 K": [0.087, 0.82, 7.0, 42], "900 K": [0.44, 0.78, 6.0, 42]}}, "undoped_seebeck_coefficient_microvolt_per_K": {"600 K": -228, "900 K": -168}, "undoped_seebeck_coefficient_with_scattering_by_density_of_states_microvolt_per_K": {"600 K": -579, "900 K": -394}, "undoped_seebeck_coefficient_by_axis_microvolt_per_K": {"a": {"600 K": -355, "900 K": -274}, "c": {"600 K": 106, "900 K": 122}}, "undoped_conductivity_over_relaxation_time_1e18_per_ohm_m_s": {"600 K": 0.032, "900 K": 0.54}, "undoped_conductivity_over_relaxation_time_by_axis_1e18_per_ohm_m_s": {"a": {"600 K": 0.035, "900 K": 0.59}, "c": {"600 K": 0.026, "900 K": 0.44}}, "undoped_carriers_of_each_sign_per_cm3": {"600 K": 1.6e+17, "900 K": 3.1e+18}, "fermi_level_above_the_conduction_band_bottom_eV": {"300 K": [-0.08, -0.01, 0.09, 0.35], "600 K": [-0.2, -0.08, 0.06, 0.35], "900 K": [-0.26, -0.17, 0.02, 0.34]}, "conductivity_mass_in_electron_masses": {"300 K": [0.18, 0.18, 0.2, 0.31], "600 K": [0.2, 0.2, 0.22, 0.31], "900 K": [0.23, 0.23, 0.24, 0.32]}, "seebeck_mass_in_electron_masses": {"300 K": [0.72, 0.72, 0.72, 0.97], "600 K": [0.75, 0.75, 0.78, 0.99], "900 K": [0.81, 0.81, 0.84, 0.98]}, "highest_power_factor_over_relaxation_time_1e10_W_per_m_K2_s": {"300 K": 14, "600 K": 38, "900 K": 71}, "doping_at_that_power_factor_per_cm3": {"300 K": 4e+19, "600 K": 2e+20, "900 K": 4e+20}, "seebeck_coefficient_at_that_power_factor_microvolt_per_K": {"300 K": -142, "600 K": -125, "900 K": -132}, "gap_of_these_bands_eV": 0.72}, "structure": {"cell": {"a": 3.502, "c": 38.315}, "sites": [["Tl", "6c", 0, 0, 0.1225], ["Tl", "6c", 0, 0, 0.2897], ["O", "6c", 0, 0, 0.4165]], "relaxed_in": "r²SCAN+rVV10", "starting_structure": "a measured one from the Crystallography Open Database"}, "ground_state": {"method": "r²SCAN+rVV10", "program": "dft", "energy_above_hull_meV_per_atom": 0, "magnetic_order": "none"}, "notes_on_the_results": {"notes": ["The undoped crystal's own electrons and holes change the coefficient by 10 μV/K or more up to 10¹⁸ per cm³ at 600 K and up to 10¹⁹ at 900 K, and the second set's often at heavier doping and lower temperature too. Those values hang on the gap, and on giving electrons and holes the same relaxation time. r²SCAN usually makes a gap too narrow. HSE06 gives these bands a gap of 0.89 eV.", "The bands have a gap of 0.72 eV, against a gap of 0.83 eV without spin–orbit coupling.", "Within 0.3 eV of their bottom, the conduction bands have minima at the zone-boundary point k = (0.5, 0, 0.5) (3 valleys), at Γ (one valley, 0.13 eV higher) and at the zone-boundary point k = (0.5, 0, 0.5) (3 valleys, 0.24 eV higher). Here k is in the reciprocal axes of the conventional cell. Valleys with a barrier of under 15 meV between them count as one.", "The undoped values hang on the gap, and the coefficient above all on the assumption that electrons and holes have the same relaxation time. At 300 K the gap is too wide for the sums to give them.", "The remaining notes are on the crystal's structure and ground state.", "At its size, the gap in r²SCAN+rVV10 is typically 20 to 40% too narrow, by our tests, and can be under half the real one."]}, "run_times": {"this_property": ["r²SCAN single point, 2 runs (6 atoms): 4 s (100 k-points) and 6 s (289 k-points) on 4 vCPUs (AMD EPYC).", "r²SCAN single point with band energies, 4 runs (6 atoms, 196 k-points): from 7 s (bands at 54 k-points) to 10 s (bands at 112 k-points) on 4 vCPUs (AMD EPYC), summing to 33 s.", "r²SCAN+SOC single point with band energies, 4 runs (6 atoms, 128 k-points): from 5 s (bands at 33 k-points) to 19 s (bands at 259 k-points) on 16 vCPUs (AMD EPYC), summing to 57 s.", "BoltzTraP2, band interpolation and Boltzmann transport (6 atoms, 5 bands, 718 irreducible k-points): 23 s on 4 vCPUs (AMD EPYC).", "BoltzTraP2, band interpolation and search for valleys (6 atoms, 5 bands, 718 irreducible k-points): 26 s on 4 vCPUs (AMD EPYC).", "Together these used 21 vCPU-minutes."]}}